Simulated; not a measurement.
{"formula": "RhZn2Ge", "space_group": "P6_3/mmc", "property": "relaxed structure and formation energy", "method": {"name": "r²SCAN", "program": "dft", "known_error": "On alloys and other crystals with few anions or none in our tests, it missed measured formation enthalpies by 0.05 eV per atom and volumes by 1.5% on average. Its competing phases and elements may have used any of our builds. Put on one zero, their energies agreed within 0.13 meV per atom in nine of ten, but about one magnetic run in fifty ended in another state."}, "notes": ["A learned potential took the relaxation's first steps, and DFT finished it. No distortion of lower symmetry was looked for, except any that an order of spins or orbitals brings, so the crystal may be unstable against one.", "The hull is built from a list of measured and predicted phases of these elements, in the same method. Most of those were relaxed by a learned potential and then loosely by DFT, which in a few left the potential's cell as it was.", "In our tests the cohesive energies of 22 transition metals missed by 0.4 eV per atom on average, and a compound carries its elements' errors in proportion.", "The states at the Fermi level are averaged over about 0.1 eV.", "The formation energy is relative to fcc Rh, hcp Zn and diamond Ge.", "Our list of phases has no other structure of this formula, so none was compared."], "structure": {"cell": {"a": 4.133, "c": 8.2}, "sites": [["Rh", "2c", "1/3", "2/3", 0.25], ["Zn", "4f", "1/3", "2/3", 0.5712], ["Ge", "2b", 0, 0, 0.25]], "relaxed_in": "r²SCAN", "before_relaxation": {"source": "a calculated one from the Alexandria database", "space_group": "P6_3/mmc", "cell": {"a": 4.179, "c": 8.288}, "sites": [["Rh", "2c", "1/3", "2/3", 0.25], ["Zn", "4f", "1/3", "2/3", 0.5705], ["Ge", "2b", 0, 0, 0.25]]}}, "values": {"formation_energy_eV_per_atom": -0.322, "energy_above_hull_meV_per_atom": 28, "cohesive_energy_eV_per_atom": 3.39, "band_gap_eV": 0.0, "states_at_fermi_level_per_eV_per_atom": 0.19, "unenhanced_sommerfeld_coefficient_mJ_per_K2_per_mol_of_atoms": 0.44, "density_g_per_cm3": 8.39, "volume_Å3_per_atom": 15.16, "magnetic_order": "none", "dimensions_of_bonding": 3, "is_polar": false, "nearest_neighbours_Å": {"Rh–Ge": 2.39, "Rh–Zn": 2.63}, "neighbours": {"Rh": "3 Ge at 2.39 Å and 8 Zn (2 at 2.63 and 6 at 2.80 Å)", "Zn": "4 Rh (1 at 2.63 and 3 at 2.80 Å), 4 Zn (3 at 2.66 and 1 at 2.93 Å) and 3 Ge at 2.80 Å", "Ge": "3 Rh at 2.39 Å and 6 Zn at 2.80 Å"}, "lowest_mixture_of_other_formulas": [{"formula": "RhZn3", "space_group": "I4/mmm", "share_of_atoms": 0.667, "formation_energy_eV_per_atom": -0.386, "structure_is_from": "Alexandria"}, {"formula": "RhGe", "space_group": "Pnma", "share_of_atoms": 0.167, "formation_energy_eV_per_atom": -0.558, "structure_is_from": "the Materials Project"}, {"formula": "Ge", "share_of_atoms": 0.167}], "energy_above_that_mixture_meV_per_atom": 28}, "notes_on_the_results": {"notes": ["The relaxed crystal is itself among the listed phases, one from Alexandria.", "No lower state came from starting with parallel spins."]}, "run_times": {"relaxation_and_ground_state": ["The learned potential PET-MAD, first guess at the structure, which DFT may not use (8 atoms): 13 s on 4 vCPUs (AMD EPYC).", "r²SCAN single point, 5 runs (8 atoms): from 7 s (405 k-points, light settings) to 12 s (864 k-points) on 4 vCPUs (AMD EPYC), summing to 48 s.", "r²SCAN relaxation (8 atoms, 405 k-points, 6 steps): 14 s on 4 vCPUs (AMD EPYC).", "r²SCAN single point with band energies (8 atoms, 500 k-points, bands at 158 k-points): 19 s on 4 vCPUs (AMD EPYC).", "Together these used 6.3 vCPU-minutes."]}}